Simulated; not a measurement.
{"series": "Ions by the loss of NMe2 from InHₙ(NMe2), in the gas", "what_changes": "the number of H ligands, n", "about": "These values are gathered from the members' own records, and the series may have further members that aren't given here. A pair of members is compared in the methods that have both. The methods disagree on it if two put it in opposite orders, each by more than any stated margin, and it's otherwise too close to tell if one is within that margin. Signs are counted likewise. A percentage is null where the mean size is within the margin. Agreement between methods doesn't show that they're right.", "quantities": [{"quantity": "the threshold at 0 K of dissociative attachment, with the electron on what is lost, in eV", "methods_and_checks": ["A threshold is the least energy that an electron has to bring for the parts at rest, with no barrier or resonance calculated, and a negative one means that the step gives out energy. Single points in PySCF, in a triple-zeta basis with diffuse functions (quadruple zeta for CCSD(T)), on ωB97X-D3(BJ) structures, with a shared spin–orbit shift and, unless the value is vertical, zero-point energy. A member may never have been made. Each ion has the lowest form that any start reached. Other isomers weren't searched for, and may lie lower. Thresholds of attachment aren't checked against measurements."], "members": [{"member": "e⁻ + In(NMe2) → In + NMe2⁻", "ωB97M-V": 1.95, "PBE0-D3(BJ)": 1.96, "r²SCAN-D4": 1.92, "B2GP-PLYP-D3(BJ)": 2.1, "CCSD(T)": 2.02}, {"member": "e⁻ + InH(NMe2) → InH + NMe2⁻", "ωB97M-V": 0.58, "PBE0-D3(BJ)": 0.65, "r²SCAN-D4": 0.69, "B2GP-PLYP-D3(BJ)": 0.65, "CCSD(T)": 0.59}, {"member": "e⁻ + InH2(NMe2) → InH2 + NMe2⁻", "ωB97M-V": 2.23, "PBE0-D3(BJ)": 2.16, "r²SCAN-D4": 2.06, "B2GP-PLYP-D3(BJ)": 2.32, "CCSD(T)": 2.3}], "agreement": {"margin": 0.05, "all methods": {"on_each_member's_sign": {"agree": 3, "disagree": 0}, "on_each_pair's_order": {"agree": 3, "disagree": 0}}, "PBE0-D3(BJ) against ωB97M-V": {"on_each_member's_sign": {"agree": 3, "disagree": 0}, "on_each_pair's_order": {"agree": 3, "disagree": 0}, "mean_difference": 0.00333, "mean_absolute_difference_as_percent_of_the_mean_size": 3.2, "mean_absolute_difference_in_changes_between_members_as_percent_of_their_mean_size": 8.5}, "r²SCAN-D4 against ωB97M-V": {"on_each_member's_sign": {"agree": 3, "disagree": 0}, "on_each_pair's_order": {"agree": 3, "disagree": 0}, "mean_difference": -0.03, "mean_absolute_difference_as_percent_of_the_mean_size": 6.5, "mean_absolute_difference_in_changes_between_members_as_percent_of_their_mean_size": 17.0}, "B2GP-PLYP-D3(BJ) against ωB97M-V": {"on_each_member's_sign": {"agree": 3, "disagree": 0}, "on_each_pair's_order": {"agree": 3, "disagree": 0}, "mean_difference": 0.103, "mean_absolute_difference_as_percent_of_the_mean_size": 6.5, "mean_absolute_difference_in_changes_between_members_as_percent_of_their_mean_size": 4.8}, "CCSD(T) against ωB97M-V": {"on_each_member's_sign": {"agree": 3, "disagree": 0}, "on_each_pair's_order": {"agree": 3, "disagree": 0}, "mean_difference": 0.05, "mean_absolute_difference_as_percent_of_the_mean_size": 3.2, "mean_absolute_difference_in_changes_between_members_as_percent_of_their_mean_size": 3.6}}}, {"quantity": "the threshold at 0 K of dissociative ionisation, in eV", "methods_and_checks": ["A threshold is the least energy that an electron has to bring for the parts at rest, with no barrier or resonance calculated, and a negative one means that the step gives out energy. Single points in PySCF, in a triple-zeta basis with diffuse functions (quadruple zeta for CCSD(T)), on ωB97X-D3(BJ) structures, with a shared spin–orbit shift and, unless the value is vertical, zero-point energy. A member may never have been made. Each ion has the lowest form that any start reached. Other isomers weren't searched for, and may lie lower. The check that follows covers only the members that are marked as within it. On 16 measured thresholds of dissociative ionisation (of halomethanes, three hydrides and three carbonyls), ωB97M-V is off by a mean of 0.25 eV (2.1%), which passes the limit of 3% that was set beforehand, as do its trends."], "members": [{"member": "e⁻ + In(NMe2) → In⁺ + NMe2 + 2 e⁻", "ωB97M-V": 8.18, "PBE0-D3(BJ)": 8.18, "r²SCAN-D4": 8.24, "B2GP-PLYP-D3(BJ)": 8.29, "CCSD(T)": 8.28}, {"member": "e⁻ + InH(NMe2) → InH⁺ + NMe2 + 2 e⁻", "ωB97M-V": 9.07, "PBE0-D3(BJ)": 8.97, "r²SCAN-D4": 8.97, "B2GP-PLYP-D3(BJ)": 9.06, "CCSD(T)": 9.14}, {"member": "e⁻ + InH2(NMe2) → InH2⁺ + NMe2 + 2 e⁻", "ωB97M-V": 9.36, "PBE0-D3(BJ)": 9.27, "r²SCAN-D4": 9.26, "B2GP-PLYP-D3(BJ)": 9.43, "CCSD(T)": 9.49}], "agreement": {"margin": 0.05, "all methods": {"on_each_member's_sign": {"agree": 3, "disagree": 0}, "on_each_pair's_order": {"agree": 3, "disagree": 0}}, "PBE0-D3(BJ) against ωB97M-V": {"on_each_member's_sign": {"agree": 3, "disagree": 0}, "on_each_pair's_order": {"agree": 3, "disagree": 0}, "mean_difference": -0.0633, "mean_absolute_difference_as_percent_of_the_mean_size": 0.7, "mean_absolute_difference_in_changes_between_members_as_percent_of_their_mean_size": 8.5}, "r²SCAN-D4 against ωB97M-V": {"on_each_member's_sign": {"agree": 3, "disagree": 0}, "on_each_pair's_order": {"agree": 3, "disagree": 0}, "mean_difference": -0.0467, "mean_absolute_difference_as_percent_of_the_mean_size": 1.0, "mean_absolute_difference_in_changes_between_members_as_percent_of_their_mean_size": 13.6}, "B2GP-PLYP-D3(BJ) against ωB97M-V": {"on_each_member's_sign": {"agree": 3, "disagree": 0}, "on_each_pair's_order": {"agree": 3, "disagree": 0}, "mean_difference": 0.0567, "mean_absolute_difference_as_percent_of_the_mean_size": 0.7, "mean_absolute_difference_in_changes_between_members_as_percent_of_their_mean_size": 10.2}, "CCSD(T) against ωB97M-V": {"on_each_member's_sign": {"agree": 3, "disagree": 0}, "on_each_pair's_order": {"agree": 3, "disagree": 0}, "mean_difference": 0.1, "mean_absolute_difference_as_percent_of_the_mean_size": 1.1, "mean_absolute_difference_in_changes_between_members_as_percent_of_their_mean_size": 5.1}}}, {"quantity": "the threshold at 0 K of dissociative attachment, with the electron on what remains, in eV", "methods_and_checks": ["A threshold is the least energy that an electron has to bring for the parts at rest, with no barrier or resonance calculated, and a negative one means that the step gives out energy. Single points in PySCF, in a triple-zeta basis with diffuse functions (quadruple zeta for CCSD(T)), on ωB97X-D3(BJ) structures, with a shared spin–orbit shift and, unless the value is vertical, zero-point energy. A member may never have been made. Each ion has the lowest form that any start reached. Other isomers weren't searched for, and may lie lower. Thresholds of attachment aren't checked against measurements."], "members": [{"member": "e⁻ + In(NMe2) → In⁻ + NMe2", "note": "One determinant may give only part of the spin–orbit lowering of the free In⁻, so thresholds that produce it may be too high.", "ωB97M-V": 2.18, "PBE0-D3(BJ)": 1.98, "r²SCAN-D4": 1.87, "B2GP-PLYP-D3(BJ)": 2.33, "CCSD(T)": 2.23}, {"member": "e⁻ + InH(NMe2) → InH⁻ + NMe2", "ωB97M-V": 0.79, "PBE0-D3(BJ)": 0.67, "r²SCAN-D4": 0.64, "B2GP-PLYP-D3(BJ)": 0.87, "CCSD(T)": 0.81}, {"member": "e⁻ + InH2(NMe2) → InH2⁻ + NMe2", "ωB97M-V": 1.34, "PBE0-D3(BJ)": 1.24, "r²SCAN-D4": 1.16, "B2GP-PLYP-D3(BJ)": 1.46, "CCSD(T)": 1.4}], "agreement": {"margin": 0.05, "all methods": {"on_each_member's_sign": {"agree": 3, "disagree": 0}, "on_each_pair's_order": {"agree": 3, "disagree": 0}}, "PBE0-D3(BJ) against ωB97M-V": {"on_each_member's_sign": {"agree": 3, "disagree": 0}, "on_each_pair's_order": {"agree": 3, "disagree": 0}, "mean_difference": -0.14, "mean_absolute_difference_as_percent_of_the_mean_size": 9.7, "mean_absolute_difference_in_changes_between_members_as_percent_of_their_mean_size": 7.2}, "r²SCAN-D4 against ωB97M-V": {"on_each_member's_sign": {"agree": 3, "disagree": 0}, "on_each_pair's_order": {"agree": 3, "disagree": 0}, "mean_difference": -0.213, "mean_absolute_difference_as_percent_of_the_mean_size": 14.8, "mean_absolute_difference_in_changes_between_members_as_percent_of_their_mean_size": 11.5}, "B2GP-PLYP-D3(BJ) against ωB97M-V": {"on_each_member's_sign": {"agree": 3, "disagree": 0}, "on_each_pair's_order": {"agree": 3, "disagree": 0}, "mean_difference": 0.117, "mean_absolute_difference_as_percent_of_the_mean_size": 8.1, "mean_absolute_difference_in_changes_between_members_as_percent_of_their_mean_size": 5.0}, "CCSD(T) against ωB97M-V": {"on_each_member's_sign": {"agree": 3, "disagree": 0}, "on_each_pair's_order": {"agree": 3, "disagree": 0}, "mean_difference": 0.0433, "mean_absolute_difference_as_percent_of_the_mean_size": 3.0, "mean_absolute_difference_in_changes_between_members_as_percent_of_their_mean_size": 2.9}}}]}